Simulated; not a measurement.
{"formula": "K4GeSe4", "space_group": "P-43n", "property": "point defect", "of": {"defect": "interstitial K"}, "method": {"name": "r²SCAN+rVV10 supercell at one k-point, searched from several starting structures in PBEsol, corrected for its size, and set against HSE06's band edges", "program": "VASP 6.6.1, with our DFT code for the band edges and the permittivity, and pydefect 0.10.1 for the correction"}, "notes": ["Charges from +1 to −3 were calculated, in a supercell of 72 atoms whose images lie 13.2 Å apart. There, at one mean-value k-point, away from Γ, VASP relaxed 13 defect structures with PBEsol, and then, with r²SCAN+rVV10, the best at each charge that the defect held. A relaxation stops, often at its first step in the second functional, once it is predicted to gain under 4 meV more in the first or 8 meV in the second, and that gain is counted. One that runs out of steps may have up to 50 meV left. The size correction (after Kumagai and Oba) uses a static permittivity of 6.6.", "The remaining notes are on the crystal's structure and ground state.", "The gap in r²SCAN+rVV10 is typically 20 to 30% too narrow, by our tests."], "caution": "Some of these results are doubtful; see the notes after them.", "values": {"host_band_gap_eV": 3.23, "stable_charges": null, "transition_levels": [{"charges": "+1/0", "above_valence_band_eV": null, "below_conduction_band_eV": null}], "formation_energy_with_fermi_level_at_valence_band_top_eV": {"+1": -0.4, "0": null}, "formation_energy_with_fermi_level_in_mid_gap_eV": null, "growth_for_these_energies": {"favours_the_defect": "most", "chemical_potentials_from_elements_at_0_K_eV": {"K": -1.34}, "in_equilibrium_with": ["solid K₃GeSe₃ from the Materials Project", "solid K₂Se from the Materials Project"]}, "opposite_growth": {"chemical_potentials_from_elements_at_0_K_eV": {"K": -2.27}, "in_equilibrium_with": ["solid K₂GeSe₄ from the Materials Project"], "adds_to_formation_energy_eV": 0.93}, "unpaired_electrons": {"+1": 0, "0": 1}}, "structure": {"cell": {"a": 13.19}, "sites": [["K", "8e", 0.1498, 0.1498, 0.1498], ["K", "24i", 0.089, 0.3507, 0.8677], ["Ge", "2a", 0, 0, 0], ["Ge", "6c", 0.25, 0.5, 0], ["Se", "8e", 0.3969, 0.3969, 0.3969], ["Se", "24i", 0.0984, 0.3472, 0.614]], "relaxed_in": "r²SCAN+rVV10", "starting_structure": "a calculated one from the Materials Project"}, "ground_state": {"method": "r²SCAN+rVV10", "program": "our DFT code", "energy_above_hull_meV_per_atom": 0, "magnetic_order": "none"}, "notes_on_the_results": {"notes": ["Aligned by the mean electrostatic potential, HSE06's valence-band top lies 0.35 eV below r²SCAN+rVV10's, and its conduction-band bottom 0.26 eV above r²SCAN+rVV10's, whose gap is 2.62 eV with the supercell's settings. Unless it is said below, a deep level stays put while those edges move, so its depth changes by that edge's shift.", "At a charge of +1, it has 4 Se at 3.06 Å and 4 K at 3.18 Å. At a charge of −1, it has 4 Se at 3.03 to 3.07 Å, 2 Ge at 3.08 to 3.52 Å and 4 K at 3.13 to 3.29 Å. At a charge of 0 the defect has the localised electron. 26% of its orbital is on one Ge, with 60% in all on four Se nearby. The Ge's 4 bonds to Se, of 2.35 to 2.38 Å, lengthen by between 0.12 and 0.21 Å.", "At a charge of −3 it or the atoms near it can rearrange, but the best such structure that was found misses being stable by 0.55 eV where it comes nearest: it has 4 Se at 3.07 Å, 4 K at 3.18 Å and 2 Ge at 3.21 to 3.25 Å.", "From its element at 0 K, whatever else that would form, it costs 1.34 eV less.", "The following capture's numbers are only for information, and aren't settled, since the energy of one of its two charges isn't. At a charge of 0 the defect can capture a hole from the valence-band top, which frees 2.18 eV. The atoms then move, by 3.9 amu^½ Å in mass-weighted distance, and give 0.80 eV to phonons, so the emission peaks at 1.38 eV. Of that relaxation, 0.15 eV is the correction for the cell's size, mostly for the ions' polarisation beyond it. The motion and its forces are only those within the cell. By the forces that set off that motion, the phonons' mean energy is 21 meV, and so the Huang–Rhys factor is 37. That makes the band 0.31 eV wide at half its height in the cold, and 0.49 eV at 300 K. The two states' parabolas cross 0.60 eV up, which is the classical barrier to capture without light. Any error in HSE06's gap passes into these energies.", "The spin isn't settled, since with two unpaired electrons the charge of −1 lies only about 0.10 eV higher than with none. At a charge of −1 the defect has more electrons than its kind usually holds. The extra electrons may be trapped on the host's atoms beside it, and no run shows whether they would be lower if trapped far away.", "At a charge of 0 the electron is loosely trapped. In our tests such ones came out up to 1.1 eV deeper than in HSE06, so that charge's energy and levels aren't settled. A charge more negative than 0 would be unusual for this defect, and isn't counted. That charge may be the lowest in mid-gap, so the energy there isn't settled. Whether a charge more negative than 0 is stable isn't known, since that turns on an energy that this method can't give.", "These numbers aren't settled, and are only for information. The charges that came out stable are +1, 0 and −1. With the Fermi level at the valence-band top, the formation energy came out at 1.78 eV at a charge of 0, 4.97 eV at −1, 8.30 eV at −2 and 11.98 eV at −3. A localised carrier's energy is from an orbital of the distorted cell without it, and moves with its band edge from r²SCAN to HSE06. Counted from the valence-band top, the runs put the level (+1/0) at 2.18 eV and the level (0/−1) at 3.19 eV. In mid-gap the formation energy came out at 1.22 eV.", "With the Fermi level less than 0.40 eV above the valence-band top its energy is below zero, so it would form until it had pushed the Fermi level back.", "Each charge's spin was chosen at a k-point that splits degenerate levels, and in PBEsol unless another came close there, so a higher one may be the true one. Only its likeliest places were calculated, so a lower one may have been missed. Only the nearest neighbours are listed, so longer bonds may be left out. HSE06 often makes so wide a gap too narrow, by a few tenths of an eV or, in the widest, by over 2 eV, so levels may lie further from one edge or both than is given, and one just inside the true gap may be missed. The edges' error also passes into the formation energies of charged states, and of those with a shallow or localised carrier."], "on_the_method": {"known_error": "This sort of defect wasn't checked systematically, but donors' levels deeper than 0.1 eV were 0.4 eV from measured ones on average, and anion vacancies' 0.6 eV; formation energies were 0.5 eV off for Schottky and Frenkel pairs, nearly all in halides, and a like calculation of neutral oxygen vacancies was 0.8 eV off."}}, "run_times": {"this_property": ["Our DFT code, r²SCAN single point (72 atoms, 4 k-points): 59 s on 4 vCPUs (Intel Xeon).", "Our DFT code, r²SCAN single point (72 atoms, 3×3×3 k-mesh): 55 s on 16 vCPUs (Intel Xeon).", "Our DFT code, r²SCAN single point with band energies, 4 runs (72 atoms): from 40 s (4 k-points, bands at 7 k-points) to 63 s (4 k-points, bands at 6 k-points) on 16 vCPUs (Intel Xeon), summing to 3.5 min.", "Our DFT code, HSE06 single point with band energies (72 atoms, 4 k-points, bands at 1 k-point): 46 min on 32 vCPUs (Intel Xeon).", "Our DFT code, r²SCAN DFPT Γ-point phonons, permittivity and Born charges with their ground state (72 atoms, 2×2×2 k-mesh, 4×4×4 k-mesh for the field's response in a reduced basis): 2.3 h on 32 vCPUs (Intel Xeon).", "pydefect, finite-size charge corrections, 20 runs: 2 to 4 s each on 4 vCPUs, summing to 59 s.", "Its runs, timed or not, include those on the perfect crystal, and any on an element, but not those behind its hull of competing phases."]}}